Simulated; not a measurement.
{"formula": "K2ThSe3", "space_group": "C2/m", "property": "relaxed structure and formation energy", "method": {"name": "r²SCAN+rVV10", "program": "our DFT code"}, "notes": ["A learned potential took the relaxation's first steps, and DFT finished it. No distortion of lower symmetry was looked for, except any that an order of spins or orbitals brings, so the crystal may be unstable against one.", "The values with spin–orbit coupling rest on a further run, with no atom moved. All the others leave it out. In our tests on ThN and ThTe, the coupling raised the formation energy by 0.01 eV per atom in our DFT code, but by 0.06 and 0.03 in VASP.", "The hull is built from a list of measured and predicted phases of these elements, in the same method. Most of those were relaxed by a learned potential and then loosely by DFT, which in a few left the potential's cell as it was.", "In our tests the cohesive energies of Th to Cm missed by up to 1 eV per atom.", "A label such as K1 counts that element's sites, in the structure's order.", "The formation energy is relative to bcc K, fcc Th and trigonal Se.", "Our list of phases has no other structure of this formula, so none was compared.", "Thorium has no stable isotope, so this crystal is radioactive.", "The gap in r²SCAN+rVV10 is typically 20 to 30% too narrow, by our tests."], "structure": {"cell": {"a": 7.654, "b": 13.24, "c": 7.952, "beta": 108.81}, "sites": [["K", "2a", 0, 0, 0], ["K", "2d", 0, 0.5, 0.5], ["K", "4g", 0, 0.3445, 0], ["Th", "4h", 0, 0.1679, 0.5], ["Se", "4i", 0.2073, 0, 0.714], ["Se", "8j", 0.2435, 0.183, 0.2824]], "relaxed_in": "r²SCAN+rVV10", "before_relaxation": {"source": "a calculated one from the Alexandria database", "space_group": "C2/m", "cell": {"a": 7.736, "b": 13.399, "c": 8.104, "beta": 108.87}, "sites": [["K", "2a", 0, 0, 0], ["K", "2d", 0, 0.5, 0.5], ["K", "4g", 0, 0.343, 0], ["Th", "4h", 0, 0.1675, 0.5], ["Se", "4i", 0.203, 0, 0.7119], ["Se", "8j", 0.2427, 0.185, 0.2869]]}}, "values": {"formation_energy_eV_per_atom": -1.852, "energy_above_hull_meV_per_atom": 0, "cohesive_energy_eV_per_atom": 4.57, "band_gap_eV": 3.01, "gap_is_direct": false, "least_direct_gap_eV": 3.03, "density_g_per_cm3": 4.76, "volume_Å3_per_atom": 31.79, "magnetic_order": "none", "formation_energy_with_spin_orbit_eV_per_atom": -1.852, "band_gap_with_spin_orbit_eV": 2.92, "least_direct_gap_with_spin_orbit_eV": 2.95, "dimensions_of_bonding": 3, "is_polar": false, "nearest_neighbours_Å": {"Th–Se": 2.92, "K–Se": 3.17}, "neighbours": {"K1": "6 Se (2 at 3.17 and 4 at 3.42 Å) [KSe₆ octahedron, angles 80 to 100°]", "K2": "6 Se (2 at 3.22 and 4 at 3.25 Å) [KSe₆ octahedron, angles 83 to 97°]", "K3": "6 Se (2 at 3.22, 2 at 3.34 and 2 at 3.45 Å) [KSe₆ octahedron, angles 78 to 104°]", "Th": "6 Se (2 at 2.92 and 4 at 2.93 Å) [ThSe₆ octahedron, angles 82 to 95°]", "Se1": "2 Th at 2.93 Å and 4 K (1 at 3.17, 1 at 3.22 and 2 at 3.34 Å)", "Se2": "2 Th at 2.92 and 2.93 Å and 4 K at 3.22 to 3.45 Å"}, "lowest_mixture_of_other_formulas": [{"formula": "K2Th2Se5", "space_group": "Cmce", "share_of_atoms": 0.5, "formation_energy_eV_per_atom": -1.898, "structure_is_from": "Alexandria"}, {"formula": "K4ThSe4", "space_group": "C2/m", "share_of_atoms": 0.5, "formation_energy_eV_per_atom": -1.598, "structure_is_from": "Alexandria"}], "energy_above_that_mixture_meV_per_atom": -104}, "notes_on_the_results": {"notes": ["Through its 6 Se, Th shares edges with 3 Th. That count leaves out K.", "The relaxed crystal is itself among the listed phases, one from Alexandria.", "No moments survive from a start with parallel spins.", "The band gap is indirect, from the zone-boundary point k = (0, 1, 0.5) to the zone-boundary point k = (0, 1, 0). The least direct gap lies at the zone-boundary point k = (0, 1, 0). Here k is in the reciprocal axes of the conventional cell."], "on_the_method": {"known_error": "On compounds with a large volume per atom in our tests, it missed measured formation enthalpies by 0.06 eV per atom and volumes by 1.7% on average. Its competing phases and elements may have used any of our builds. Put on one zero, their energies agreed within 0.13 meV per atom in nine of ten, but about one magnetic run in fifty ended in another state."}}, "run_times": {"relaxation_and_ground_state": ["The learned potential PET-MAD, first guess at the structure, which DFT may not use (12 atoms): 11 s on 4 vCPUs (AMD EPYC).", "Our DFT code, r²SCAN+rVV10 single point, 2 runs (12 atoms, 3×3×3 k-mesh): 10 s and 11 s (spin-polarised) on 4 vCPUs (AMD EPYC).", "Our DFT code, r²SCAN+rVV10 single point (12 atoms, 96 k-points): 10 s on 16 vCPUs (Intel Xeon).", "Our DFT code, r²SCAN+rVV10 relaxation (12 atoms, 3×3×3 k-mesh, 5 steps): 9 s on 16 vCPUs (AMD EPYC).", "Our DFT code, r²SCAN+rVV10 single point with band energies, 2 runs (12 atoms, 3×3×3 k-mesh): 12 s (bands at 72 k-points) and 12 s (bands at 43 k-points) on 16 vCPUs.", "Our DFT code, r²SCAN+rVV10 single point with band energies (12 atoms, 3×3×3 k-mesh, bands at 11 k-points): 11 s on 4 vCPUs (AMD EPYC).", "Our DFT code, r²SCAN+rVV10+SOC single point with band energies (12 atoms, 3×3×3 k-mesh, bands at 9 k-points): 14 s on 16 vCPUs (AMD EPYC).", "Together these used 18 vCPU-minutes."]}}